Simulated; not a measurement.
{"formula": "Am2PN4", "space_group": "Pnma", "property": "Bader charges", "method": {"name": "r²SCAN, with Bader's analysis of the density", "program": "our DFT code", "known_error": "In our tests on over 100 crystals, our DFT code's and VASP's mean charges of an element differed by 0.01 e in the median, and by about 0.3 e at most, in perchlorates, where our DFT code's match a calculation with all the electrons."}, "notes": ["Sites are numbered by element in the order of the structure's list, and are given only where an element's atoms differ by 0.05 e or more.", "A Bader charge is not an oxidation state: in a salt it's usually smaller, and in an alloy it also counts how the atoms share the space.", "Our own script averages the atoms' charges, and gives any maximum of the density on a bond between two like atoms of a non-metal or metalloid to those atoms.", "Electrons between the atoms, as in an electride, count as an atom's unless the density has a maximum there.", "The values leave out spin–orbit coupling.", "The remaining notes are on the crystal's structure and ground state.", "Nearly all the compounds of Am from which the hull is built are copies of like elements' compounds, so a missing competing phase is likelier than usual.", "A partly filled 5f shell has several states in r²SCAN, and a calculation can end in one that is up to 0.1 eV per atom above the lowest, with another gap and another ranking of the magnetic orders. In our tests, r²SCAN's volumes for metals with moments on americium ran from 4 to 15% too large. In our tests against measurement, r²SCAN bound trivalent americium too weakly, by about 0.8 eV for each Am atom, and tetravalent by 0.4. So it can make americium divalent where it really isn't.", "The ground state's moments on americium are the spins alone, without the orbital moments that spin–orbit coupling brings. In trivalent americium, the usual kind, the orbital moment cancels the spin, so americium may really have no moment.", "DFT can miss strong correlation in the 5f bands of americium, so the real states at the Fermi level may be quite different.", "r²SCAN can give a metal moments that are too large, or that the real one lacks, and can choose the wrong order."], "values": {"mean_charges_e": {"Am": 1.94, "P": 3.57, "N": -1.86}, "charges_of_unlike_sites_e": {"Am1": 2.03, "Am2": 1.85}, "mean_basin_volumes_Å3": {"Am": 16.8, "P": 3.2, "N": 12.8}}, "structure": {"cell": {"a": 6.85, "b": 5.422, "c": 9.503}, "sites": [["Am", "4c", -0.0002, 0.25, 0.2004], ["Am", "4c", 0.1557, 0.25, 0.5695], ["P", "4c", 0.2155, 0.25, 0.9165], ["N", "4c", 0.3215, 0.25, 0.0723], ["N", "4c", 0.4801, 0.25, 0.5722], ["N", "8d", 0.2067, 0.5027, 0.3385]], "relaxed_in": "r²SCAN", "starting_structure": "a guess, made by putting other elements into another crystal's structure, with its cell estimated from like compounds, by learned potentials and a fit to DFT's volumes"}, "ground_state": {"method": "r²SCAN", "program": "our DFT code", "energy_above_hull_meV_per_atom": 0, "magnetic_order": "ferromagnetic"}, "run_times": {"this_property": ["Our DFT code, r²SCAN single point with Bader charges (28 atoms, 280 k-points, spin-polarised): 68 s on 16 vCPUs (AMD EPYC)."]}}